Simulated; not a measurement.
{"formula": "Mn2Pd8In", "space_group": "C2/m", "property": "Bader charges", "method": {"name": "r²SCAN, with Bader's analysis of the density", "program": "our DFT code", "known_error": "In our tests on over 100 crystals, our DFT code's and VASP's mean charges of an element differed by 0.01 e in the median, and by about 0.3 e at most, in perchlorates, where our DFT code's match a calculation with all the electrons."}, "notes": ["Sites are numbered by element in the order of the structure's list, and are given only where an element's atoms differ by 0.05 e or more.", "A Bader charge is not an oxidation state: in a salt it's usually smaller, and in an alloy it also counts how the atoms share the space.", "Our own script averages the atoms' charges, and gives any maximum of the density on a bond between two like atoms of a non-metal or metalloid to those atoms.", "Electrons between the atoms, as in an electride, count as an atom's unless the density has a maximum there.", "The remaining notes are on the crystal's structure and ground state.", "r²SCAN can give a metal moments that are too large, or that the real one lacks, and can choose the wrong order."], "structure": {"cell": {"a": 14.06, "b": 4.012, "c": 6.185, "beta": 105.45}, "sites": [["Mn", "4i", 0.2753, 0, 0.3532], ["Pd", "4i", 0.0972, 0, 0.4627], ["Pd", "4i", 0.1818, 0, 0.9156], ["Pd", "4i", 0.356, 0, 0.8031], ["Pd", "4i", 0.4556, 0, 0.2744], ["In", "2a", 0, 0, 0]], "relaxed_in": "r²SCAN", "starting_structure": "a calculated one from the Alexandria database"}, "values": {"mean_charges_e": {"Mn": 0.91, "Pd": -0.33, "In": 0.83}, "charges_of_unlike_sites_e": {"Pd1": -0.34, "Pd2": -0.33, "Pd3": -0.38, "Pd4": -0.26}, "mean_basin_volumes_Å3": {"Mn": 11.1, "Pd": 16.4, "In": 14.6}}, "ground_state": {"method": "r²SCAN", "program": "our DFT code", "energy_above_hull_meV_per_atom": 16, "magnetic_order": "antiferromagnetic"}, "run_times": {"this_property": ["Our DFT code, r²SCAN single point with Bader charges (11 atoms, 576 k-points, spin-polarised): 2.0 min on 16 vCPUs (AMD EPYC)."]}}